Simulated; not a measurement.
{"formula": "GdAs", "space_group": "Fm-3m", "property": "Mössbauer parameters", "of": {"nucleus": "155Gd"}, "method": {"name": "r²SCAN+rVV10", "program": "dft", "known_error": "In our tests its isomer shifts missed 17 measured ones by 0.02 mm/s on average, of a range of 0.7."}, "notes": ["The parameters are for atoms at rest. Velocities are for the γ ray of 86.5 keV. The coupling is eQVzz, for the ground level's tabulated quadrupole moment Q of +1270 mb (Stone, IAEA, INDC(NDS)-0833, 2021).", "The isomer shift is against a source in SmPd₃, from the density at the nucleus by a straight line that is fitted to the measured shifts of 17 sites. Thirteen of those sites are in closely related silicides, and none is in an oxide. In our tests on three metals, Vzz was 0.4 to 1.6 times the measured one.", "Spin–orbit coupling is left out, which can move the gradients at and beside Gd. In our tests it moved some heavy elements' by next to nothing, and Bi's in Bi₂Se₃ by over half.", "The gradients are those of the magnetic state, whose order, uneven filling of the orbitals or slight distortion can give a site a gradient or an asymmetry that the structure's symmetry forbids."], "caution": "The crystal's structure or ground state is in some doubt; see the notes after the results.", "values": {"sites": {"Gd": {"isomer_shift_mm_per_s": 0.53, "quadrupole_coupling_mm_per_s": -0.08, "Vzz_1e21_V_per_m2": -0.178, "asymmetry": 0, "Vzz_axis": "along ⟨111⟩"}}}, "structure": {"cell": {"a": 5.862}, "sites": [["Gd", "4a", 0, 0, 0], ["As", "4b", 0.5, 0.5, 0.5]], "relaxed_in": "r²SCAN+rVV10", "starting_structure": "a measured one from the Crystallography Open Database"}, "ground_state": {"method": "r²SCAN+rVV10", "program": "dft", "energy_above_hull_meV_per_atom": 0, "magnetic_order": "antiferromagnetic", "kind_of_order_is_decided_in_this_method": false}, "notes_on_the_results": {"notes": ["No hyperfine field is given, since in our tests at Eu and Gd its contact part was 3 to 8 times the whole measured field.", "The structure's symmetry would allow no gradient at Gd, but the magnetic order, or a distortion too slight to be shown, breaks that symmetry.", "The remaining notes are on the crystal's structure and ground state.", "The magnetic order is undecided, since the lowest states are too close to rank with confidence.", "r²SCAN+rVV10 can choose the wrong magnetic order in a metal."]}, "run_times": {"this_property": ["r²SCAN+rVV10 single point with electric field gradients, 2 runs (4 atoms, spin-polarised): 23 s (4,000 k-points) and 49 s (10,976 k-points) on 16 vCPUs (AMD EPYC)."]}}